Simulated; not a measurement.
{"formula": "PtO2", "space_group": "P6_3mc", "property": "Bader charges", "method": {"name": "r²SCAN+rVV10, with Bader's analysis of the density", "program": "our DFT code", "known_error": "In our tests on over 100 crystals, our DFT code's and VASP's mean charges of an element differed by 0.01 e in the median, and by about 0.3 e at most, in perchlorates, where our DFT code's match a calculation with all the electrons."}, "notes": ["A Bader charge is not an oxidation state: in a salt it's usually smaller, and in an alloy it also counts how the atoms share the space.", "Our own script averages the atoms' charges, and gives any maximum of the density on a bond between two like atoms of a non-metal or metalloid to those atoms.", "The values leave out spin–orbit coupling.", "The remaining notes are on the crystal's structure and ground state.", "In our tests on compounds of Rh, Ir, Pd, Pt or Au with oxygen or a halogen, the gap in r²SCAN+rVV10 was typically 30 to 50% narrower than HSE06's, which may itself be too wide."], "structure": {"cell": {"a": 3.118, "c": 8.246}, "sites": [["Pt", "2b", "1/3", "2/3", 0], ["O", "2a", 0, 0, 0.1133], ["O", "2b", "1/3", "2/3", 0.387]], "relaxed_in": "r²SCAN+rVV10", "starting_structure": "a calculated one from the Materials Project"}, "values": {"mean_charges_e": {"Pt": 1.6, "O": -0.8}, "mean_basin_volumes_Å3": {"Pt": 13.2, "O": 10.8}}, "ground_state": {"method": "r²SCAN+rVV10", "program": "our DFT code", "energy_above_hull_meV_per_atom": 73, "magnetic_order": "none"}, "notes_on_the_results": {"notes": ["The remaining notes are on the crystal's structure and ground state.", "The crystal lies 73 meV per atom above another structure of this formula, a measured one (COD 1530633) in space group Pnnm."]}, "run_times": {"this_property": ["Our DFT code, r²SCAN+rVV10 single point with Bader charges (6 atoms, 720 k-points): 10 s on 4 vCPUs (AMD EPYC)."]}}